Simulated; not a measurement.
{"step": "Si3H8* → SiH3SiHSiH3* + H*", "face": "CoSi(100)", "about": "Part of a network of reactions for the thermal atomic layer deposition of CoSi on itself. The slab was cut from the crystal at rev-vdW-DF2's lattice (a = 4.419 Å), and is 7.5 Å thick, with its lowest 50% of atoms held and Co and Si outermost. In rev-vdW-DF2 it had the lowest surface energy, by only 1 to 3%, of 29 endings of 6 low-index faces that aren't polar, each in its smallest cell, at chemical potentials midway between those of the film's equilibria with its two neighbouring solids. In rev-vdW-DF2's tests of this slab with Cl, CO and an adatom, a finer k-mesh than the energies' moved an energy of adsorption by up to 0.008 eV (0.5%), a wider cell (where the site was the same) by 0.005 eV (0.3%), and more held layers by 0.01 eV (0.7%), where the percentages are of those energies' mean size. The clean slab has no moment in rev-vdW-DF2, but r²SCAN+rVV10 has a magnetic state that is 20 meV an atom lower, which isn't used.", "method": "Plane-wave PAW DFT in our DFT code. rev-vdW-DF2 made the structures and vibrations, from starts that learned potentials proposed, and r²SCAN+rVV10, optB88-vdW and RPBE are single points on those structures. optB88-vdW is close kin to rev-vdW-DF2, so their agreement shows little, and RPBE has no dispersion, so it binds large fragments too weakly. A star marks what is adsorbed. Each fragment is alone in its cell on a clean face, where a film that grows is crowded and rough. Energies are electronic, with no zero-point energy unless they say so. The slab is Co48Si48, with its lowest 48 atoms held, in a cell of 1.17 nm² by 25 Å, with a dipole correction. Its k-mesh is 2×2 shifted for structures and 3×3 for energies, which are extrapolated from a Gaussian smearing of 0.2 eV. Each energy had a search for lower electronic states. rev-vdW-DF2's also tested for a magnet, and the other methods have spin only where it found one. Wavenumbers are with the slab held still, so by the reduced mass the stretch of a bond to one of its atoms is too low, by up to about half where that atom is much the lighter. Reactants and products are each at their lowest found, and apart, from runs that aren't among those timed here. For a metal complex that any cycle doses, a whole silane, H2, O2, O3 and N2O, that is only among the forms in which it lands from the gas. Free molecules and solids were relaxed in rev-vdW-DF2 too, in cells and meshes of their own, and each method has one cutoff for them and the slab. Atoms count as bonded within 1.22 times the sum of their covalent radii plus 0.1 Å, and hollows of different stacking aren't told apart.", "search": "The learned potential PET-MAD began 18 scans and 40 guesses with the bonds half made, and refined the lowest, which it also tried at 24 other places. Another learned potential climbed from 32 copies of the lowest tops. DFT tried 2 of the lowest paths, and a lower one may exist. Moves between sites and conformers are taken to be faster than the step. One calculator jumped between all these structures, which is the likely cause of any warning on its trajectory's energy.", "known_errors": ["Against 15 barriers of small molecules on Ru, Rh, Ir and NiAl, derived from measurements (three are those of functionals that match molecular beams, one of them RPBE), the mean absolute error was 0.41 eV (46% of the mean size) in rev-vdW-DF2, 0.50 (55%) in r²SCAN+rVV10, 0.35 (39%) in optB88-vdW and 0.16 (18%) in RPBE. On average rev-vdW-DF2 put the 7 from the gas 0.56 eV (77%) too low, the 5 splittings on the surface 0.29 eV (31%) too low and the 3 recombinations 0.28 eV (22%) too high. In rev-vdW-DF2, 29 differences between them of over 0.2 eV (0.87 on average) were 58% off, and 86% had the right sign. So rev-vdW-DF2 missed our pass mark (0.2 eV and 25%, with differences under 50% off and 85% right in sign). RPBE met it. Trends between faces are barely tested. No measured case had a halogen, a precursor or a large ligand, or was on Mo or a silicide.", "A random 162 steps were searched again on PET-MAD alone, about three times as hard and from another seed. In rev-vdW-DF2 its top was over 0.1 eV lower (about 14% of a typical barrier) in 24, and that much higher in 11. Only 10 of the lower ones were converged saddles that lead to the products, and those were at most 0.5 eV lower.", "As a test of the program alone, VASP made r²SCAN+rVV10 single points on the same structures for 1099 steps of smaller fragments without spin. Its barriers differed from our DFT code's by a mean 0.004 eV (0.6% of their mean size), and by at most 0.03."], "outcome": "In DFT a rough band between a minimum of the reactants and one of the products showed no saddle above both, so the top is the highest minimum on it.", "top_above_the_reactants_eV": {"rev-vdW-DF2": 0.29, "r²SCAN+rVV10": 0.31, "optB88-vdW": 0.31, "RPBE": 0.31, "range": "0.02 eV, 7% of their mean size (0.02 eV without RPBE)"}, "top_above_the_free_molecule_eV": {"rev-vdW-DF2": -3.18, "r²SCAN+rVV10": -3.7, "optB88-vdW": -2.84, "RPBE": -1.79, "range": "1.91 eV, 66% of their mean size (0.86 eV without RPBE)", "signs": "agree"}, "reaction_energy_eV": {"rev-vdW-DF2": -0.41, "r²SCAN+rVV10": -0.42, "optB88-vdW": -0.3, "RPBE": -0.38, "range": "0.12 eV, 32% of their mean size (0.12 eV without RPBE)", "signs": "agree"}, "rates": {"about": "By transition-state theory, at kT/h over the highest in free energy of the top and the two sides, with no tunnelling, diffusion or count of equivalent paths. Where two fragments meet, a constant is per site, and is to be multiplied by both coverages. The adsorbate's atoms vibrate harmonically on a rigid slab, with imaginary modes and those under 50 cm⁻¹ raised to that, which understates the entropy of what is loosely bound.", "°C": [200, 300, 400], "forward": {"rev-vdW-DF2_zero_point_change_to_the_top_eV": -0.06, "rev-vdW-DF2_prefactor_over_the_top_at_300_°C_per_s": "3.5e+13", "log10_rate_constant_per_s": {"rev-vdW-DF2": [11.0, 11.6, 12.0], "r²SCAN+rVV10": [10.8, 11.4, 11.8], "optB88-vdW": [10.7, 11.3, 11.8], "RPBE": [10.8, 11.4, 11.8], "range": [0.3, 0.3, 0.2], "range_without_RPBE": [0.3, 0.3, 0.2]}}, "backward": {"rev-vdW-DF2_zero_point_change_to_the_top_eV": -0.01, "rev-vdW-DF2_prefactor_over_the_top_at_300_°C_per_s": "4.8e+13", "log10_rate_constant_per_s": {"rev-vdW-DF2": [6.2, 7.6, 8.6], "r²SCAN+rVV10": [5.9, 7.4, 8.4], "optB88-vdW": [7.1, 8.3, 9.2], "RPBE": [6.3, 7.7, 8.7], "range": [1.2, 0.9, 0.8], "range_without_RPBE": [1.2, 0.9, 0.8]}}, "from_the_gas": {"about": "Of an ideal gas that is trapped at every collision, and then either leaves or takes this step, on 15 sites a nm².", "collisions_per_site_and_s_at_10_Pa": [8400.0, 7600.0, 7000.0], "log10_chance_per_collision": {"rev-vdW-DF2": [0.0, 0.0, 0.0], "r²SCAN+rVV10": [0.0, 0.0, 0.0], "optB88-vdW": [0.0, 0.0, 0.0], "RPBE": [0.0, 0.0, 0.0], "range": [0.0, 0.0, 0.0], "range_without_RPBE": [0.0, 0.0, 0.0]}}}, "in_rev-vdW-DF2": {"apart": {"Si3H8*": "Si to 1 Co; H to 1 Co (×3); Si to 1 Co and 1 Si (×2)", "H*": "H to 1 Co and 1 Si", "SiH3SiHSiH3*": "Si to 1 Co and 1 Si; H to 1 Co (×3); Si to 2 Co and 3 Si; Si to 1 Co"}, "along_the_path": {"before": {"eV_against_the_top_on_the_structures_mesh": -0.28, "parting_Si5–H7_Å": 1.84, "bonded": "Si to 1 Co; H to 1 Co (×3); Si to 1 Co and 1 Si (×2)"}, "top": {"eV_against_the_top_on_the_structures_mesh": 0.0, "parting_Si5–H7_Å": 2.9, "bonded": "Si to 1 Co; H to 1 Co (×3); Si to 1 Co and 1 Si (×2)"}, "after": {"eV_against_the_top_on_the_structures_mesh": 0.0, "parting_Si5–H7_Å": 2.9, "bonded": "Si to 1 Co; H to 1 Co (×3); Si to 1 Co and 1 Si (×2)"}}, "at_the_top": {"bonds_to_the_slab_Å": {"Si1–Co(s)": [2.33], "H2–Co(s)": [1.52], "Si5–Co(s)": [2.25], "Si5–Si(s)": [2.47], "H7–Co(s)": [1.59], "Si8–Co(s)": [2.3], "Si8–Si(s)": [2.39], "H11–Co(s)": [1.55]}, "own_bonds_Å": {"Si1–H2": 1.88, "Si1–H3": 1.51, "Si1–H4": 1.5, "Si1–Si5": 2.4, "Si5–H6": 1.51, "Si5–Si8": 2.82, "Si8–H9": 1.49, "Si8–H10": 1.49, "Si8–H11": 1.76}, "bader_charge_e": -0.11, "bader_charges_e": {"Si1": 1.59, "Si5": 0.72, "Si8": 1.62}, "work_function_eV": {"clean": 4.79, "with_it": 4.83}, "d_band_centre_of_the_bonded_atoms_when_clean_eV": -1.05, "largest_move_of_a_slab_atom_Å": 0.18, "wavenumbers_cm-1": "84 89 138 157 170 227 232 287 310 338 377 398 415 458 464 507 557 616 630 655 692 744 882 892 969 1509 1730 1847 2046 2058 2081 2125 2144", "structure_Å": "Si1 0.00 0.00 2.15; H2 -0.95 -1.47 1.47; H3 0.87 -0.90 2.99; H4 -1.16 0.40 3.02; Si5 1.40 1.94 1.90; H6 1.99 2.43 3.20; H7 3.98 2.30 0.63; Si8 -0.26 4.21 2.07; H9 0.80 4.72 2.99; H10 -1.44 3.70 2.84; H11 -0.73 5.83 1.54; Co(s) -0.59 -0.93 0.10; Si(s) 0.37 3.16 0.02; Co(s) 2.55 2.11 -0.03; Co(s) -0.65 5.32 0.09"}}, "doubts": ["Some of these results are doubtful; see the notes after them."], "notes_on_the_results": {"doubts": ["On PET-MAD the molecule broke as it landed in 58 of 112 tries, so it probably also has a faster way to split than this one."]}, "run_times": ["a search for a fragment's poses with the learned potential PET-MAD (107 atoms): 1,563 s on 16 vCPUs (AMD EPYC).", "a search for a step's saddles with the learned potential PET-MAD (107 atoms): 1,077 s on 16 vCPUs (AMD EPYC).", "rev-vdW-DF2 search for a saddle and its ends in our DFT code, with the learned potential PET-MAD choosing the steps, 2 runs (107 atoms): 682 to 1,038 s each on 16 vCPUs (AMD EPYC).", "rev-vdW-DF2 relaxation of a slab in our DFT code (96 atoms): 26 s on 16 vCPUs (AMD EPYC).", "rev-vdW-DF2 single point on a slab in our DFT code, with a search for lower electronic states, 3 runs (96 to 107 atoms): 18 to 627 s each on 16 vCPUs (AMD EPYC).", "r²SCAN+rVV10 single point on a slab in our DFT code, with a search for lower electronic states, 2 runs (96 to 107 atoms): 173 to 269 s each on 16 vCPUs (AMD EPYC).", "optB88-vdW single point on a slab in our DFT code, with a search for lower electronic states, 2 runs (96 to 107 atoms): 42 to 76 s each on 16 vCPUs (AMD EPYC).", "RPBE single point on a slab in our DFT code, with a search for lower electronic states, 2 runs (96 to 107 atoms): 36 to 62 s each on 16 vCPUs (AMD EPYC).", "searches for saddles and their ends with a learned potential, and not DFT (107 atoms): 18 s on one shared H100.", "rev-vdW-DF2 force constants of an adsorbate by finite differences in our DFT code, 2 runs (107 atoms): 501 to 749 s each on 16 vCPUs (AMD EPYC)."]}